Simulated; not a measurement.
{"formula": "Zn2SnO4", "space_group": "P4_122", "property": "a dopant's or impurity's charge states, levels and formation energy", "of": {"defect": "B on O's site", "site": ["O", "8d", 0.2574, 0.4776, 0.9901]}, "series": ["Guests on O's site in Zn2SnO4 (P4_122)", "B on O's site in different crystals"], "results": {"r²SCAN": {"method": {"name": "r²SCAN supercell at one k-point, searched from several starting structures in PBEsol, corrected for its size, and set against HSE06's band edges, with the energies of the states that are stable or nearly so from a larger supercell of 280 atoms", "program": "VASP 6.6.1 for the supercells and the alignment of the band edges, and our DFT code for the host's permittivities, gap in HSE06 and competing phases, with our own scripts for the search, the relaxations and the size correction", "known_error": "As it's run here, against 16 measured levels of s and p elements on a site (12 in Si or Ge), this method was 0.09 eV off on average, or 7% of the gap (34% at worst), where guessing mid-gap is 31% off. That passed our mark. It gave no value for 2 more. The tests of the method as it's run here weren't blind: the calculation, and our rules for which values count, were refined after results on those cases had been seen, though nothing was fitted to them. Formation energies were checked only for 8 interstitial 3d metals in Si, and were 0.43 eV (16%) from measured ones on average, and mostly too low.", "formation_energies": "They are VASP's, all lowered by 0.34 eV, which is our DFT code's difference from it on single points at a charge of +3, each with its own elements. That is because VASP's PAW files here are lighter. At a charge of +5 the shifted energy still lies about 0.18 eV above our DFT code's. The codes' difference can change with the guest's valence and bonds, so at another charge most of that shift may not apply."}, "values": {"host_band_gap_in_HSE06_eV": 3.27, "stable_charges": [5, 3, 2], "further_charges_may_be_stable": true, "transition_levels": [{"charges": "+5/+3", "above_valence_band_eV": 1.41, "below_conduction_band_eV": 1.86}, {"charges": "+3/+2", "above_valence_band_eV": null, "below_conduction_band_eV": null}], "formation_energy_with_fermi_level_at_valence_band_top_eV": {"+5": -6.58, "+4": -4.9, "+3": -3.77, "+2": null}, "formation_energy_with_fermi_level_in_mid_gap_eV": 1.14, "growth_for_these_energies": {"favours_the_defect": "most", "chemical_potentials_from_elements_at_0_K_eV": {"B": -2.44, "O": -2.81}, "in_equilibrium_with": ["the phases into which the crystal would decompose, in its place", "elemental Sn", "solid ZnO from the Materials Project", "solid SnO₂ from the Materials Project", "solid Zn₄B₆O₁₃ from the Materials Project"]}, "capture_of_a_carrier": {"charge_before": 4, "captures": "hole", "zero_phonon_line_eV": 1.68, "relaxation_energy_eV": 1.25, "huang_rhys_factor": 28.3, "classical_barrier_to_nonradiative_capture_eV": 0.04, "emission_peak_if_radiative_eV": null, "emission_width_at_300_K_eV": null}}, "bader_charges": {"method": "Bader's partition of r²SCAN's density in our DFT code, on VASP's structures and spins, in units of e. They are usually much smaller than formal charges.", "by_the_cell's_charge": {"+5": {"guest": 2.4, "atom_that_it_replaces": -1.31, "nearest_neighbours": [{"element": "O", "count": 3, "in_the_perfect_crystal": -1.31}]}, "+3": {"guest": 2.4, "atom_that_it_replaces": -1.31, "nearest_neighbours": [{"element": "O", "count": 3, "mean_charge": -1.52, "in_the_perfect_crystal": -1.31}]}, "+1": {"atom_that_it_replaces": -1.31, "nearest_neighbours": [{"element": "O", "count": 2, "mean_charge": -1.5, "in_the_perfect_crystal": -1.3}]}}}, "second_code": {"method": "Our DFT code repeated the stable states in r²SCAN as single points on VASP's structures and spins, with its own PAW files and its own energies of the elements. It then searched each for a lower electronic state, with the spin free and the atoms held. The structures, the band edges, any change in a larger supercell and any hydrogen-like estimate are taken from the first calculation, so those aren't checked.", "levels_above_valence_band": {"(+5/+3)": {"VASP_eV": 1.41, "dft_eV": 1.5, "difference_as_percent_of_the_gap": 2.7}}, "formation_energy_from_the_elements_in_mid_gap": {"dft_eV": 1.5, "difference_as_percent": -18.5}, "search_by_charge": {"+5": "It found no state more than 0.05 eV lower.", "+3": "It found no state more than 0.05 eV lower.", "+1": "It found no state more than 0.05 eV lower."}}, "g0w0": {"method": "Our DFT code ran G₀W₀ from r²SCAN, without spin–orbit coupling, on the host's own cell, with a k-mesh of 3×3×2, and on the defect's closed shells, with the supercell's 112 sites and one k-point. A closed shell's quasiparticle gives the level with the atoms held, and our own code corrects that for the cell's size, taking its charge as a point. VASP's energy of the relaxation that follows is added where an electron leaves, and subtracted where one arrives. A level that takes several electrons at once is the mean of its steps. These levels weren't converged in the cell's size or checked against measurements, and a d or f level can depend strongly on the functional from which G₀W₀ starts.", "host's_gap_eV": 3.85, "levels": {"(+5/+3)": {"r²SCAN's_level_as_percent_of_HSE06's_gap": 43, "G₀W₀'s_level_above_its_valence_band_eV": 1.65, "as_percent_of_its_gap": 43, "steps": [{"from_charge": 5, "to_charge": 4, "G₀W₀'s_level_with_the_atoms_held_eV": 2.54, "change_in_a_larger_supercell_eV": 0.15}, {"from_charge": 3, "to_charge": 4, "G₀W₀'s_level_with_the_atoms_held_eV": 0.2, "change_in_a_larger_supercell_eV": 0.18}]}}}}, "HSE06": {"method": {"name": "HSE06 supercell at one k-point, with the atoms relaxed from where r²SCAN left them after a search in PBEsol, and corrected for its size, with r²SCAN's changes of energy in a larger supercell of 280 atoms", "program": "Our DFT code, after the semilocal runs in VASP 6.6.1, with our own scripts for the search, the relaxations and the size correction", "known_error": "As it's run here, against 18 measured levels of s and p elements on a site (13 in Si or Ge), this method was 0.08 eV off on average, or 9% of the gap (36% at worst), and mostly too high, where guessing mid-gap is 32% off. That passed our mark. The tests of the method as it's run here weren't blind: the calculation, and our rules for which values count, were refined after results on those cases had been seen, though nothing was fitted to them."}, "values": {"host_band_gap_eV": 3.31, "stable_charges": null, "transition_levels": [{"charges": "+5/+3", "above_valence_band_eV": 1.49, "below_conduction_band_eV": 1.82}, {"charges": "+3/+2", "above_valence_band_eV": null, "below_conduction_band_eV": null}, {"charges": "+2/+1", "above_valence_band_eV": null, "below_conduction_band_eV": null}, {"charges": "+1/0", "above_valence_band_eV": null, "below_conduction_band_eV": null}]}}, "DD-RSH-CAM": {"method": {"name": "DD-RSH-CAM supercell at one k-point, with the atoms relaxed from where r²SCAN left them after a search in PBEsol, and corrected for its size, with r²SCAN's changes of energy in a larger supercell of 280 atoms", "program": "Our DFT code, after the semilocal runs in VASP 6.6.1, with our own scripts for the search, the relaxations and the size correction", "known_error": "As it's run here, against 16 measured levels of s and p elements on a site (13 in Si or Ge), this method was 0.10 eV off on average, or 10% of the gap (42% at worst), and mostly too high, where guessing mid-gap is 31% off. That passed our mark. It gave no value for 2 more. The tests of the method as it's run here weren't blind: the calculation, and our rules for which values count, were refined after results on those cases had been seen, though nothing was fitted to them."}, "values": {"host_band_gap_eV": 4.78, "stable_charges": null, "transition_levels": [{"charges": "+5/+3", "above_valence_band_eV": 2.58, "below_conduction_band_eV": 2.2}, {"charges": "+3/+1", "above_valence_band_eV": null, "below_conduction_band_eV": null}, {"charges": "+1/0", "above_valence_band_eV": null, "below_conduction_band_eV": null}]}}}, "formation_energy_from_the_elements_in_mid_gap": {"about": "The guest comes from its element at 0 K, and any atom that it replaces returns to its own, so no compound limits their chemical potentials. The Fermi level is in the middle of HSE06's gap, and each method has its own lowest charge there. The elements have r²SCAN's structures and magnetic orders in each method, but for weak moments and moves worth under 0.05 eV, and any change that r²SCAN found in a larger supercell is added in each. Unless it's noted otherwise, the r²SCAN and rev-vdW-DF2 values are VASP's, shifted by our DFT code's difference from it on single points in r²SCAN. The HSE06 value comes from the same code and supercells as its levels, with no dispersion forces. The rev-vdW-DF2 value comes from single points in VASP on r²SCAN's structures and spins, at each charge within 0.5 eV of the lowest in r²SCAN. HSE06's and rev-vdW-DF2's formation energies haven't been checked against measurements. The shift of VASP's values is 0.34 eV downwards.", "r²SCAN": {"program": "VASP, shifted towards our DFT code", "charge": 3, "energy_eV": 1.5}, "HSE06": {"no_value": "It isn't settled in this method."}, "rev-vdW-DF2": {"program": "VASP, shifted towards our DFT code", "charge": 3, "energy_eV": 1.29}, "agreement": {"on_the_sign": "they agree", "spread_eV": 0.21, "spread_as_percent_of_the_mean_size": 15}}, "explaining_quantities": {"about": "These are for the first supercell, and the charges that came out stable, except those whose energy is only an estimate. Each functional relaxes from the last one's structure, and stops once it's predicted to gain under 8 meV more (16 in r²SCAN, after its first step), so distances may be a few hundredths of an Å off its own minimum, or still the last one's. One k-point can split bonds that should be equal, by as much as 6% for a soft centre in a narrow gap, and so a splitting of that size doesn't show a real distortion. A guest's move off its site may be false too. Orbitals are Kohn–Sham ones at the supercell's one k-point, which misses the band edges, and count from that functional's own valence-band top with no correction for the cell's charge, so they aren't transition levels. The nearest atoms needn't all be bonded.", "host_band_edges_on_r²SCAN's_structure_with_the_mean_potentials_aligned": {"r²SCAN": {"valence_band_top_eV": 0.0, "conduction_band_bottom_eV": 2.01}, "HSE06": {"valence_band_top_eV": -0.96, "conduction_band_bottom_eV": 2.31}}, "host_static_permittivity_in_r²SCAN_principal_values": [10.9, 10.9, 10.9], "r²SCAN": {"moments_and_shares": "within VASP's atomic spheres", "nearest_atoms_of_the_replaced_atom_Å": {"Zn": [2.02, 2.22], "Sn": [2.08, 2.11]}, "by_charge": {"+5": {"nearest_atoms_Å": {"O": [1.4], "Sn": [2.52]}, "guest_off_its_site_Å": 1.97, "largest_move_of_a_host_atom_Å": 2.57, "the_cell's_moment_μB": 0, "highest_filled_orbital": {"eV": -0.08, "percent_on_the_guest": 0}, "lowest_empty_orbital": {"eV": 2.07, "percent_on_the_guest": 0}}, "+3": {"nearest_atoms_Å": {"O": [1.41], "Zn": [2.43]}, "guest_off_its_site_Å": 2.61, "largest_move_of_a_host_atom_Å": 0.72, "the_cell's_moment_μB": 0, "highest_filled_orbital": {"eV": 0.47, "percent_on_the_guest": 0}, "lowest_empty_orbital": {"eV": 2.67, "percent_on_the_guest": 0}}, "+1": {"is_settled": false, "nearest_atoms_Å": {"O": [1.41], "Zn": [1.97, 2.51]}, "guest_off_its_site_Å": 2.22, "largest_move_of_a_host_atom_Å": 0.75, "the_cell's_moment_μB": 0, "highest_filled_orbital": {"eV": 1.69, "percent_on_the_guest": 11}, "lowest_empty_orbital": {"eV": 2.89, "percent_on_the_guest": 1}}}}, "HSE06": {"moments_and_shares": "Hirshfeld's and Voronoi's, in our DFT code", "nearest_atoms_of_the_replaced_atom_Å": {"Zn": [2.02, 2.22], "Sn": [2.07, 2.1]}, "by_charge": {"+5": {"is_settled": false, "nearest_atoms_Å": {"Sn": [2.5]}, "guest_off_its_site_Å": 1.97, "largest_move_of_a_host_atom_Å": 2.53, "the_cell's_moment_μB": 0, "highest_filled_orbital": {"eV": -0.08, "percent_on_the_guest": 0}, "lowest_empty_orbital": {"eV": 3.4, "percent_on_the_guest": 2}}, "+3": {"is_settled": false, "nearest_atoms_Å": {"O": [1.41], "Zn": [2.42]}, "guest_off_its_site_Å": 2.61, "largest_move_of_a_host_atom_Å": 0.74, "the_cell's_moment_μB": 0, "highest_filled_orbital": {"eV": 1.03, "percent_on_the_guest": 2}, "lowest_empty_orbital": {"eV": 3.98, "percent_on_the_guest": 0}}}}, "DD-RSH-CAM": {"moments_and_shares": "Hirshfeld's and Voronoi's, in our DFT code", "nearest_atoms_of_the_replaced_atom_Å": {"Zn": [2.03, 2.22], "Sn": [2.06, 2.09]}, "by_charge": {"+5": {"is_settled": false, "nearest_atoms_Å": {"Sn": [2.49]}, "guest_off_its_site_Å": 1.99, "largest_move_of_a_host_atom_Å": 2.48, "the_cell's_moment_μB": 0, "highest_filled_orbital": {"eV": -0.06, "percent_on_the_guest": 0}, "lowest_empty_orbital": {"eV": 4.91, "percent_on_the_guest": 2}}, "+3": {"is_settled": false, "nearest_atoms_Å": {"O": [1.4], "Zn": [2.4]}, "guest_off_its_site_Å": 2.61, "largest_move_of_a_host_atom_Å": 0.76, "the_cell's_moment_μB": 0, "highest_filled_orbital": {"eV": 1.68, "percent_on_the_guest": 2}, "lowest_empty_orbital": {"eV": 5.48, "percent_on_the_guest": 0}}, "+1": {"is_settled": false, "nearest_atoms_Å": {"Zn": [2.01, 2.48]}, "guest_off_its_site_Å": 2.24, "largest_move_of_a_host_atom_Å": 0.76, "the_cell's_moment_μB": 0, "highest_filled_orbital": {"eV": 2.96, "percent_on_the_guest": 14}, "lowest_empty_orbital": {"eV": 5.7, "percent_on_the_guest": 1}}}}}, "structure": {"host": {"relaxed_in": "r²SCAN", "relaxed_by": "our DFT code", "cell": {"a": 6.133, "c": 8.615}, "sites": [["Zn", "4a", 0, 0.225, 0], ["Zn", "4c", 0.2538, 0.2538, 0.375], ["Sn", "4b", 0.5, 0.2339, 0], ["O", "8d", 0.0103, 0.2554, 0.7561], ["O", "8d", 0.2574, 0.4776, 0.9901]], "starting_structure": "a calculated one from the Alexandria database"}, "defect_in_r²SCAN": {"supercell_vectors_Å": [[6.133, 6.133, -8.615], [6.133, -6.133, -8.615], [-6.133, 6.133, -8.615]], "the_16_nearest_atoms_from_the_guest_by_charge_Å": {"+5": [["O", 0.03, -0.55, -1.27], ["O", -1.18, 0.23, 0.7], ["O", 1.27, 0.39, 0.42], ["Sn", 1.96, 0.15, -1.57], ["Zn", 0.38, -2.48, 1.43], ["Zn", -2.1, 2.01, 0.03], ["O", -1.32, -2.73, 0.65], ["Sn", -1.13, 0.31, 2.91], ["O", 0.18, -1.24, 2.9], ["Sn", -2.8, -1.39, 0.63], ["Zn", 1.8, 1.95, 1.85], ["Zn", -1.45, -1.19, -2.66], ["O", 0.2, 1.81, 2.91], ["O", -2.96, -1.2, -1.41], ["O", 1.99, -2.86, 0.6], ["O", 3.22, -1.33, -1.31]], "+3": [["O", 0.46, 1.19, -0.51], ["O", 0.45, -1.19, -0.52], ["O", -0.88, 0.02, 1.11], ["Zn", -1.19, 2.11, 0.15], ["Sn", 2.54, 0.13, -0.61], ["Zn", 0.79, -2.14, 1.34], ["Zn", -0.97, -1.45, -2.1], ["O", -2.51, -1.4, -0.86], ["Sn", -2.39, -1.6, 1.2], ["O", -2.55, 1.62, -1.04], ["O", -0.83, 0.24, -3.12], ["O", -0.93, -2.99, 1.31], ["Sn", -0.66, 0.1, 3.34], ["O", 0.72, -1.39, 3.19], ["O", 2.3, 0.25, -2.69], ["Zn", 0.77, 1.68, -3.05]], "+1, not settled": [["O", 0.39, 1.32, 0.09], ["O", -0.71, -0.34, -1.17], ["Zn", 0.51, -0.83, 1.71], ["Zn", 0.34, 1.32, -2.11], ["O", 1.93, -0.46, -1.87], ["Sn", 0.57, -2.09, -1.67], ["Zn", -2.74, -0.49, -0.56], ["Zn", -1.14, 2.65, 0.29], ["O", -2.62, 1.18, 0.45], ["O", -1.14, -0.55, 2.73], ["Sn", 2.03, 2.58, 0.31], ["O", -2.61, -2.16, 0.47], ["O", -1.02, 2.74, -1.8], ["O", 2.16, -0.54, 2.66], ["Zn", -2.37, 1.06, 2.51], ["O", 3.46, 1.15, 0.41]]}}}, "notes": {"on all the methods": ["Charges from +5 to −3 were calculated, in a supercell of 112 atoms whose images lie 12.2 Å apart. There, at one mean-value k-point, away from Γ, VASP relaxed 270 defect structures with PBEsol, and then, with r²SCAN, the best at each charge that the defect held. A relaxation stops, often at its first step in the second functional, once it is predicted to gain under 4 meV more in the first or 8 meV in the second (16 after its first step), and that gain is counted. One that runs out of steps may have up to 50 meV left. The size correction (after Kumagai and Oba) uses a static permittivity of 10.9. Of the structures in PBEsol, 60 began from random distortions on the reported site, at charges of +5, +4, +3, +2 and +1, and six of these came to no usable end. Where PBEsol left other forms near the best there, the lowest few were relaxed in r²SCAN too. Last, ten in PBEsol began from the best structure of a nearby charge. That stage found no clearly lower state that is counted. Since the first supercell's size can decide between close structures, four more of them, at charges of +5 and +4, were relaxed in r²SCAN in a larger one too. So were three that came of relaxing a winner's structure at a nearby charge in the first supercell, at charges of +4 and +3. For the charge +5 such a structure lies 0.47 eV (14% of HSE06's gap) below the earlier choice there, and 0.40 eV above it in the first supercell. It takes that one's place in both cells. For the charge +4 such a structure lies 0.27 eV (8% of HSE06's gap) below the earlier choice there, and 0.39 eV above it in the first supercell. It began from a structure that had won at +5, and takes the earlier one's place in both cells. For the charge +3 such a structure lies 0.48 eV (15% of HSE06's gap) below the earlier choice there, and 0.45 eV below it in the first supercell. It began from a structure that had won at +4, and takes the earlier one's place in both cells. A structure that was replaced didn't go on to the hybrids, in which it could be the lower. Each of two sites of O had its own search through the charges. The numbers here are for the site O2, on which the defect costs least in r²SCAN, to within 0.05 eV, at a charge of +1.", "The levels on the other site are only for information, and are from r²SCAN's energies in the first supercell, counted from HSE06's valence-band top. On O1 it costs 0.33 eV less in mid-gap, and has (+5/+3) at 1.58 eV; (+3/+2) not settled; (+2/+1) not settled; (+1/0) shallow, about 0.028 eV from the conduction-band bottom by a hydrogen-like model. So a lower state on another site may have been missed.", "Only the nearest neighbours are listed, so longer bonds may be left out.", "An element's sites are numbered in the order in which the structure lists them.", "Every value leaves out spin–orbit coupling, which in r²SCAN hardly changes the host's gap.", "The host was relaxed with its symmetry kept. On a coarser k-mesh that both codes took, VASP's gap with the supercell's PAW files differs from our DFT code's in HSE06 by −0.052 eV (−1.6%), and in DD-RSH-CAM by −0.070 eV (−1.5%). The conduction-band bottom is set by our DFT code's gap, so depths below it from VASP's cells would change by as much against VASP's own.", "DD-RSH-CAM's share of exact exchange comes from the electronic permittivity in r²SCAN, and wasn't made self-consistent. Fitted to the screening in the random-phase approximation on r²SCAN's bands, its inverse range is 1.46 Å⁻¹.", "The search can still miss a lower structure. In 91 settled defects of a random sample, twelve further random starting structures at each charge that they held lowered the least energy at some Fermi level by over 0.1 eV in 11, in r²SCAN's first supercell. The median of those falls was 0.4 eV (17% of the gap), and the largest 1.9 eV. Counting unstable charges too, 27 of 424 states fell by over 0.1 eV. This record's values include no such further random structures.", "To scale any error here, 0.1 eV is 3.1% of this crystal's gap in HSE06. The tests and other runs of ours that the methods' notes cite mostly used earlier builds of the programs."], "on r²SCAN": ["Aligned by the mean electrostatic potential, HSE06's valence-band top lies 0.96 eV below r²SCAN's, and its conduction-band bottom 0.30 eV above r²SCAN's, whose gap is 2.01 eV with the supercell's settings. Unless it is said below, a deep level stays put while those edges move, so its depth changes by that edge's shift.", "With r²SCAN, VASP also relaxed the states that are stable or nearly so in a larger supercell, of 280 atoms whose images lie 16.2 Å apart, and corrected them likewise. That changed their energies by −0.43 eV at +5, −0.27 eV at +4, −0.09 eV at +3, 0.00 eV at +2 and −0.01 eV at +1. The results include those changes, while the structures and the relaxation that follows a capture are the first cell's. Any other charge takes the change of the nearest one that was repeated, or of that one's earlier structure where the larger cell chose another. Counting from the valence-band top, and with the structures that the larger cell chose, the first cell alone gave (+5/+3) at 1.24 eV; (+3/+2) not settled; (+2/+1) not settled; (+1/0) shallow, about 0.028 eV from the conduction-band bottom by a hydrogen-like model. Not all of that is settled. A still larger cell might move (+5/+3) by up to as much again, either way.", "The level (+5/+3) takes more than one electron at once (negative U), and there the charge +4 lies 0.28 eV higher. The level (+3/+2) isn't settled: at a charge of +2, no state was found that holds its electron, but with a calculated band mass of 0.25 free-electron masses that would be bound too tightly for a hydrogen-like model. Whatever that state's energy, the charges +3 and +1 cross 3.10 eV above the valence-band top and 0.17 eV below the conduction-band bottom.", "These energies put the crystal 7 meV per atom above its competing phases of other formulas, which is within the functional's error, so it is taken as level with them, which narrows the chemical potentials' range or fixes them.", "At a charge of +4 the defect can capture a hole from the valence-band top, which frees 1.68 eV. The atoms then move, by 4.9 amu^½ Å in mass-weighted distance, and give 1.25 eV to phonons, so the emission peaks at 0.43 eV. Of that relaxation, 0.30 eV is the correction for the cell's size, mostly for the ions' polarisation beyond it. The motion and its forces are only those within the cell. By the forces that set off that motion, the phonons' mean energy is 44 meV, and so the Huang–Rhys factor is 28. That makes the band 0.55 eV wide at half its height in the cold, and 0.67 eV at 300 K. The two states' parabolas cross 0.04 eV up, which is the classical barrier to capture without light. Any error in HSE06's gap passes into these energies. This capture is at the level (+5/+4), 1.68 eV above the valence-band top and 1.59 eV below the conduction-band bottom. That isn't among the levels above, since the state at a charge of +4 misses being stable by 0.28 eV where it comes nearest. Stiff modes rule the phonons' mean energy, so the Huang–Rhys factor is a lower bound. By these energies so much of what the capture frees goes to phonons that it would hardly give light, so its peak and width are only for information. The hole is taken from its band's edge, though by this method it first traps itself in this crystal, by 0.42 eV, which would lower the zero-phonon line by as much. In our tests of an earlier version of this method in GaN, emission peaks were 0.15 to 0.9 eV too low, or 4 to 26% of its gap.", "At a charge of +5 at least one starting structure didn't settle, or moved atoms too far out for this cell, and is left out. At a charge of +5 the correction for the cell's size is 3.8 eV. It takes the charge as a point, and hasn't been tested here at so high a charge, so what rests on that state is less sure than usual.", "These further numbers aren't settled. By r²SCAN's own states, at +5, +4, +3, +2, +1, 0, −1, −2 and −3, (+3/+2) lies 0.44 eV inside the conduction band.", "Whether a charge more negative than +2 is stable isn't known, since that turns on an energy that this method can't give.", "These numbers aren't settled, and are only for information. With the Fermi level at the valence-band top, the formation energy came out at −0.74 eV or less at a charge of +2, 2.43 eV at +1, 5.67 eV at 0, 10.30 eV at −1, 13.92 eV at −2 and 18.57 eV at −3. A bound isn't a run's energy, but that of the next charge with a weakly bound carrier added. Counted from the valence-band top, the runs put the level (+1/0) at 3.24 eV.", "O₂ is taken as no richer than at 1000 K and 1 bar, and all else is at 0 K. With the Fermi level less than 1.32 eV above the valence-band top its energy is below zero, so it would form until it had pushed the Fermi level back.", "The size correction reaches 3.8 eV in the first supercell, so the energy at a charge of +5 and +4 is less sure. HSE06 often makes so wide a gap too narrow, by a few tenths of an eV or, in the widest, by over 2 eV, so levels may lie further from one edge or both than is given, and one just inside the true gap may be missed. The edges' error also passes into the formation energies of charged states, and of those with a shallow or localised carrier.", "The chemical potentials rest on energies at 0 K in r²SCAN, by our DFT code, of the elements, the host and any competing phases, each relaxed within its symmetry and searched for lower magnetic states in small cells. Those phases were picked from lists of known and predicted crystals by earlier calculations and learned potentials' estimates, so one may have been missed. Unmeasured cells that seem to be only the host with a little of the guest weren't counted.", "Between the charges +5 and +3 this B's Bader charge changes by only 0.01 e, so the carriers that make that difference probably lie mostly on the host's atoms.", "At a charge of +1, +3 and +5 it has moved so far that it is really an interstitial beside a vacancy."], "on HSE06": ["Our DFT code then relaxed the perfect cell and eleven of the defect's structures in HSE06, on the same lattice. The perfect cell's atoms moved by up to 0.02 Å, which gained 0.13 eV, and the defect's structures were given the same moves beforehand. The valence-band top and the gap of 3.31 eV are HSE06's by our DFT code for the crystal's own cell, whose atoms were relaxed likewise, but on a k-mesh and with its symmetry kept. That widened the gap by 0.04 eV.", "At each structure's end our DFT code searched for a lower electronic state, with the net spin free. The atoms were held in that search, so it can miss a state that is lower only once they have moved. For the states that count it found none more than 0.03 eV lower.", "With r²SCAN, VASP also relaxed the states that are stable or nearly so in a larger supercell, of 280 atoms whose images lie 16.2 Å apart, and corrected them likewise. That changed their energies by −0.43 eV at +5, −0.27 eV at +4, −0.09 eV at +3, 0.00 eV at +2 and −0.01 eV at +1. HSE06 wasn't run in that cell, and its energies at those charges are given the same changes. A still larger cell might move a level by up to as much again, either way. Any other charge takes the change of the nearest one that was repeated, or of that one's earlier structure where the larger cell chose another.", "As the Fermi level rises through the gap, the defect's charge seems to go from +5 to +3, then +2, then +1, then 0. (+5/+3) lies 1.49 eV above the valence-band top and 1.82 eV below the conduction-band bottom. It takes more than one electron at once (negative U), and there the charge +4 lies 0.36 eV higher. (+3/+2) isn't settled: at a charge of +2, no state was found that holds its electron, but with a calculated band mass of 0.25 free-electron masses that would be bound too tightly for a hydrogen-like model. (+2/+1) isn't settled: at a charge of +2, no state was found that holds its electron, but with a calculated band mass of 0.25 free-electron masses that would be bound too tightly for a hydrogen-like model. (+1/0) isn't settled: at a charge of +1, a further electron may well be held like the one before it, but this method can't show by how much. It isn't known whether the defect can turn negative.", "Counting from the valence-band top, the study from r²SCAN's energies, in HSE06's gap of 3.27 eV on r²SCAN's structure, has (+5/+3) at 1.41 eV; (+3/+2) not settled; (+2/+1) not settled; (+1/0) shallow, about 0.028 eV from the conduction-band bottom by a hydrogen-like model. Not all of that study's levels are settled.", "The defect's own relaxation in HSE06 gained 0.08 eV at +5, 0.06 eV at +4, 0.05 eV at +3, 0.03 eV at +2, 0.03 eV at +1, 0.04 eV at 0, 0.02 eV at −1, 0.02 eV at −2 and 0.04 eV at −3.", "The following capture's numbers are only for information, and aren't settled, since one of its two states isn't counted as stable. At a charge of +4 the defect can capture a hole from the valence-band top, which frees 1.85 eV. Of that relaxation, 0.31 eV is the correction for the cell's size, mostly for the ions' polarisation beyond it. The motion and its forces are only those within the cell. By the forces that set off that motion, the phonons' mean energy is 49 meV, and so the Huang–Rhys factor is 30. That makes the band 0.63 eV wide at half its height in the cold, and 0.74 eV at 300 K. The two states' parabolas cross 0.02 eV up, which is the classical barrier to capture without light. Any error in HSE06's gap passes into these energies. This capture is at the level (+5/+4), 1.85 eV above the valence-band top and 1.46 eV below the conduction-band bottom. That isn't among the levels above, since the state at a charge of +4 misses being stable by 0.36 eV where it comes nearest.", "At a charge of +5 at least one starting structure didn't settle, or moved atoms too far out for this cell, and is left out. At a charge of +5 the correction for the cell's size is 3.9 eV. It takes the charge as a point, and hasn't been tested here at so high a charge, so what rests on that state is less sure than usual.", "These further numbers aren't settled. States at a charge of +2 and 0 aren't counted, since some of the charge is in a band. If they are counted, then by HSE06's own states, at +5, +4, +3, +2, +1, 0, −1, −2 and −3, the metastable (+2/+1) lies 0.67 eV below the conduction-band bottom, (+3/+1) lies 0.04 eV below the conduction-band bottom, (+3/+2) lies 0.59 eV inside the conduction band and (+1/0) lies 0.66 eV inside the conduction band. The energy of so spread an electron depends on the cell. At its one k-point, the perfect crystal's lowest empty level lies 0.71 eV above the conduction-band bottom, and the electron gains up to 0.10 eV by exchange with itself.", "HSE06 often makes so wide a gap too narrow, by a few tenths of an eV or, in the widest, by over 2 eV, so levels may lie further from one edge or both than is given, and one just inside the true gap may be missed.", "At a charge of +3 and +5 it has moved so far that it is really an interstitial beside a vacancy."], "on DD-RSH-CAM": ["Our DFT code then relaxed the perfect cell and eleven of the defect's structures in DD-RSH-CAM, on the same lattice. The perfect cell's atoms moved by up to 0.04 Å, which gained 0.55 eV, and the defect's structures were given the same moves beforehand. The valence-band top and the gap of 4.78 eV are DD-RSH-CAM's by our DFT code for the crystal's own cell, whose atoms were relaxed likewise, but on a k-mesh and with its symmetry kept. That widened the gap by 0.08 eV. DD-RSH-CAM's share of exact exchange falls from 100% at short range to 24% at long range, which is the inverse of the crystal's electronic permittivity, and is half way between at 0.3 Å.", "At each structure's end our DFT code searched for a lower electronic state, with the net spin free. The atoms were held in that search, so it can miss a state that is lower only once they have moved. For the states that count it found none more than 0.03 eV lower.", "With r²SCAN, VASP also relaxed the states that are stable or nearly so in a larger supercell, of 280 atoms whose images lie 16.2 Å apart, and corrected them likewise. That changed their energies by −0.43 eV at +5, −0.27 eV at +4, −0.09 eV at +3, 0.00 eV at +2 and −0.01 eV at +1. DD-RSH-CAM wasn't run in that cell, and its energies at those charges are given the same changes. A still larger cell might move a level by up to as much again, either way. Any other charge takes the change of the nearest one that was repeated, or of that one's earlier structure where the larger cell chose another.", "As the Fermi level rises through the gap, the defect's charge seems to go from +5 to +3, then +1, then 0. (+5/+3) lies 2.58 eV above the valence-band top and 2.20 eV below the conduction-band bottom. It takes more than one electron at once (negative U), and there the charge +4 lies 0.41 eV higher. (+3/+1) isn't settled: at a charge of +2, no state was found that holds its electron, but with a calculated band mass of 0.25 free-electron masses that would be bound too tightly for a hydrogen-like model. Whatever that state's energy, the charges +3 and +1 cross 4.45 eV above the valence-band top and 0.33 eV below the conduction-band bottom. The charge of +1 may not be stable at all, since the state at a charge of +2 may lie lower. (+1/0) is shallow: no deeper state of its electron was found, and a hydrogen-like model with a calculated band mass of 0.25 free-electron masses binds it by roughly 0.028 eV. No negative state was found to be stable in the gap (though the crossing (+1/−2) lies only 0.37 eV inside the conduction band).", "Counting from the valence-band top, the study from r²SCAN's energies, in HSE06's gap of 3.3 eV, has (+5/+3) at 1.41 eV; (+3/+2) not settled; (+2/+1) not settled; (+1/0) shallow, about 0.028 eV from the conduction-band bottom by a hydrogen-like model. That puts (+5/+3) 1.86 eV below HSE06's conduction-band bottom. Not all of that study's levels are settled.", "The defect's own relaxation in DD-RSH-CAM gained 0.23 eV at +5, 0.19 eV at +4, 0.15 eV at +3, 0.12 eV at +2, 0.11 eV at +1, 0.10 eV at 0, 0.06 eV at −1, 0.04 eV at −2 and 0.07 eV at −3.", "The following capture's numbers are only for information, and aren't settled, since one of its two states isn't counted as stable. At a charge of +4 the defect can capture an electron from the conduction-band bottom, which frees 2.60 eV. The atoms then rearrange, by 15.1 amu^½ Å in mass-weighted distance, and give 1.59 eV to phonons, so the emission peaks at 1.01 eV. Of that relaxation, 0.24 eV is the correction for the cell's size, mostly for the ions' polarisation beyond it. The motion and its forces are only those within the cell. An atom moves by 1.5 Å or more, even to the nearest copy of the final structure. Any error in DD-RSH-CAM's gap passes into these energies. So this capture's relaxation may include a step from one well to another, which one pair of parabolas doesn't describe, and no phonon energy, Huang–Rhys factor, barrier or width is given. This capture is at the level (+4/+3), 2.18 eV above the valence-band top and 2.60 eV below the conduction-band bottom. That isn't among the levels above, since the state at a charge of +4 misses being stable by 0.41 eV where it comes nearest.", "At a charge of +5 at least one starting structure didn't settle, or moved atoms too far out for this cell, and is left out. At a charge of +5 the correction for the cell's size is 3.9 eV. It takes the charge as a point, and hasn't been tested here at so high a charge, so what rests on that state is less sure than usual.", "These further numbers aren't settled. States at a charge of +2 and 0 aren't counted, since some of the charge is in a band. If they are counted, then by DD-RSH-CAM's own states, at +5, +4, +3, +2, +1, 0, −1, −2 and −3, (+1/0) lies 0.39 eV inside the conduction band, and (+3/+2) lies 0.43 eV inside the conduction band. The energy of so spread an electron depends on the cell. At its one k-point, the perfect crystal's lowest empty level lies 0.74 eV above the conduction-band bottom, and the electron gains up to 0.40 eV by exchange with itself.", "In our tests on oxides of Zn, Cd or main-group metals, DD-RSH-CAM's gap was usually wider than the measured one, in nine of them by 0.7 eV on average. So this gap may be too wide, and levels may lie nearer one edge or both than is given.", "At a charge of +1, +3 and +5 it has moved so far that it is really an interstitial beside a vacancy."]}, "run_times": ["HSE06 single point, with a search for lower states, in our DFT code, 2 runs (112 atoms): 154 to 980 s each on 16 vCPUs (AMD EPYC, Intel Xeon).", "HSE06 relaxation, with a search for lower states, in our DFT code, 12 runs (112 atoms): 387 to 1,503 s each on 16 vCPUs (AMD EPYC, Intel Xeon).", "HSE06 band edges of the host in our DFT code (28 atoms): 30 s on 16 vCPUs (AMD EPYC).", "HSE06 relaxation of the host's own cell in our DFT code (28 atoms): 87 s on 8 vCPUs (AMD EPYC).", "HSE06 band edges of the host in our DFT code (28 atoms): 61 s on 8 vCPUs (AMD EPYC).", "DD-RSH-CAM single point, with a search for lower states, in our DFT code, 2 runs (112 atoms): 192 to 1,457 s each on 16 vCPUs (AMD EPYC, Intel Xeon).", "DD-RSH-CAM relaxation, with a search for lower states, in our DFT code, 12 runs (112 atoms): 862 to 2,913 s each on 16 vCPUs (AMD EPYC, Intel Xeon).", "DD-RSH-CAM band edges of the host in our DFT code (28 atoms): 41 s on 16 vCPUs (AMD EPYC).", "DD-RSH-CAM relaxation of the host's own cell in our DFT code (28 atoms): 169 s on 8 vCPUs (Intel Xeon).", "DD-RSH-CAM band edges of the host in our DFT code (28 atoms): 123 s on 8 vCPUs (AMD EPYC).", "HSE06 single point of a reference in our DFT code, 2 runs (2 to 12 atoms): 10 to 20 s each on 8 vCPUs (AMD EPYC).", "r²SCAN single point, with a search for lower states, in our DFT code, 4 runs (112 atoms): 36 to 134 s each on 16 vCPUs (AMD EPYC, Intel Xeon).", "r²SCAN single point of a reference in our DFT code, 2 runs (2 to 12 atoms): 4 to 9 s each on 8 vCPUs (AMD EPYC).", "G₀W₀ of the host in our DFT code (28 atoms): 31 s on 16 vCPUs (AMD EPYC).", "G₀W₀ of a doped supercell in our DFT code, 2 runs (112 atoms): 199 to 204 s each on 16 vCPUs (Intel Xeon)."]}